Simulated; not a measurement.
{"series": "A free film of a compound in the phase antipolar orthorhombic (Pbca) with (211) faces, 5 layers of cations thick, at +1.5% biaxial strain, bare", "what_changes": "the compound", "about": "These values are gathered from the members' own records, and the series may have further members that aren't given here. A pair of members is compared in the methods that have both. The methods disagree on it if two put it in opposite orders, each by more than any stated margin, and it's otherwise too close to tell if one is within that margin. Signs are counted likewise. A percentage is null where the mean size is within the margin. Agreement between methods doesn't show that they're right.", "quantities": [{"quantity": "the mean surface energy of its two faces, in J/m²", "methods_and_checks": ["Single points, in VASP unless another code is named, on r²SCAN+rVV10 structures that the learned potential PET-MAD searched, at 0 K with static nuclei. One-shot HSE06 is HSE06's energy and levels on r²SCAN+rVV10's orbitals, without self-consistency. r²SCAN+rVV10's bare surface energies, as means over Wulff shapes, against 17 measured on oxides, nearly all by calorimetry on powders: 28% off on average (our mark is 25%), and 7 are too large in size; the changes between them are 79% off (mark 50%), and 37 of 49 go the right way. This missed our marks. The measurements disagree too: monoclinic ZrO2 has 3.45 J/m² by its heat of solution (Radha et al., 2009), and 1.93 by that of adsorbing water (Drazin and Castro, 2015). r²SCAN+rVV10's shifts of the outer atoms, against 18 from diffraction on TiO2, Al2O3, MgO and ZnO: 64% off on average (our mark is 40%), and 12 are too large in size; 16 of 18 have the right sign. This missed our marks. A search with twice the effort, from another seed, found a lower form, by over 0.02 J/m², in 0 of 40 bare films that keep their phase. The largest gain was 0.00 J/m², or 0% of their mean surface energy. The records give the forms so found, but a film with no such start may have missed as much."], "members": [{"member": "HfO2", "note": "A film that we count as having left this phase is 0.05 J/m² lower in r²SCAN+rVV10.", "r²SCAN+rVV10": 1.703, "r²SCAN": 1.448, "PBEsol": 1.366, "LDA": 1.608, "one-shot HSE06": 1.314}, {"member": "ZrO2", "note": "A film that we count as having left this phase is 0.05 J/m² lower in r²SCAN+rVV10.", "r²SCAN+rVV10": 1.541, "r²SCAN": 1.306, "PBEsol": 1.253, "LDA": 1.489, "one-shot HSE06": 1.211}, {"member": "Hf0.5Zr0.5O2", "note": "A film that we count as having left this phase is 0.05 J/m² lower in r²SCAN+rVV10.", "r²SCAN+rVV10": 1.618, "r²SCAN": 1.373, "PBEsol": 1.307, "LDA": 1.545, "one-shot HSE06": 1.259}], "agreement": {"margin": 0.02, "all methods": {"on_each_member's_sign": {"agree": 3, "disagree": 0}, "on_each_pair's_order": {"agree": 3, "disagree": 0}}, "r²SCAN against r²SCAN+rVV10": {"on_each_member's_sign": {"agree": 3, "disagree": 0}, "on_each_pair's_order": {"agree": 3, "disagree": 0}, "mean_difference": -0.245, "mean_absolute_difference_as_percent_of_the_mean_size": 15.1, "mean_absolute_difference_in_changes_between_members_as_percent_of_their_mean_size": 12.3}, "PBEsol against r²SCAN+rVV10": {"on_each_member's_sign": {"agree": 3, "disagree": 0}, "on_each_pair's_order": {"agree": 3, "disagree": 0}, "mean_difference": -0.312, "mean_absolute_difference_as_percent_of_the_mean_size": 19.3, "mean_absolute_difference_in_changes_between_members_as_percent_of_their_mean_size": 30.2}, "LDA against r²SCAN+rVV10": {"on_each_member's_sign": {"agree": 3, "disagree": 0}, "on_each_pair's_order": {"agree": 3, "disagree": 0}, "mean_difference": -0.0733, "mean_absolute_difference_as_percent_of_the_mean_size": 4.5, "mean_absolute_difference_in_changes_between_members_as_percent_of_their_mean_size": 26.5}, "one-shot HSE06 against r²SCAN+rVV10": {"on_each_member's_sign": {"agree": 3, "disagree": 0}, "on_each_pair's_order": {"agree": 3, "disagree": 0}, "mean_difference": -0.359, "mean_absolute_difference_as_percent_of_the_mean_size": 22.2, "mean_absolute_difference_in_changes_between_members_as_percent_of_their_mean_size": 36.4}}}, {"quantity": "the film's energy over the compound's usual crystal, in meV per cation", "methods_and_checks": ["Single points, in VASP unless another code is named, on r²SCAN+rVV10 structures that the learned potential PET-MAD searched, at 0 K with static nuclei. One-shot HSE06 is HSE06's energy and levels on r²SCAN+rVV10's orbitals, without self-consistency. r²SCAN+rVV10's bare surface energies, as means over Wulff shapes, against 17 measured on oxides, nearly all by calorimetry on powders: 28% off on average (our mark is 25%), and 7 are too large in size; the changes between them are 79% off (mark 50%), and 37 of 49 go the right way. This missed our marks. The measurements disagree too: monoclinic ZrO2 has 3.45 J/m² by its heat of solution (Radha et al., 2009), and 1.93 by that of adsorbing water (Drazin and Castro, 2015). r²SCAN+rVV10's shifts of the outer atoms, against 18 from diffraction on TiO2, Al2O3, MgO and ZnO: 64% off on average (our mark is 40%), and 12 are too large in size; 16 of 18 have the right sign. This missed our marks. A search with twice the effort, from another seed, found a lower form, by over 0.02 J/m², in 0 of 40 bare films that keep their phase. The largest gain was 0.00 J/m², or 0% of their mean surface energy. The records give the forms so found, but a film with no such start may have missed as much."], "members": [{"member": "HfO2", "note": "A film that we count as having left this phase is 0.05 J/m² lower in r²SCAN+rVV10.", "r²SCAN+rVV10": 533.4, "r²SCAN": 473.9, "PBEsol": 452.9, "LDA": 528.6, "one-shot HSE06": 451.8}, {"member": "ZrO2", "note": "A film that we count as having left this phase is 0.05 J/m² lower in r²SCAN+rVV10.", "r²SCAN+rVV10": 490.4, "r²SCAN": 435.0, "PBEsol": 430.7, "LDA": 502.1, "one-shot HSE06": 429.8}, {"member": "Hf0.5Zr0.5O2", "note": "A film that we count as having left this phase is 0.05 J/m² lower in r²SCAN+rVV10.", "r²SCAN+rVV10": 510.0, "r²SCAN": 452.6, "PBEsol": 440.5, "LDA": 513.8, "one-shot HSE06": 439.2}], "agreement": {"margin": 3.0, "all methods": {"on_each_member's_sign": {"agree": 3, "disagree": 0}, "on_each_pair's_order": {"agree": 3, "disagree": 0}}, "r²SCAN against r²SCAN+rVV10": {"on_each_member's_sign": {"agree": 3, "disagree": 0}, "on_each_pair's_order": {"agree": 3, "disagree": 0}, "mean_difference": -57.4, "mean_absolute_difference_as_percent_of_the_mean_size": 11.2, "mean_absolute_difference_in_changes_between_members_as_percent_of_their_mean_size": 9.5}, "PBEsol against r²SCAN+rVV10": {"on_each_member's_sign": {"agree": 3, "disagree": 0}, "on_each_pair's_order": {"agree": 3, "disagree": 0}, "mean_difference": -69.9, "mean_absolute_difference_as_percent_of_the_mean_size": 13.7, "mean_absolute_difference_in_changes_between_members_as_percent_of_their_mean_size": 48.4}, "LDA against r²SCAN+rVV10": {"on_each_member's_sign": {"agree": 3, "disagree": 0}, "on_each_pair's_order": {"agree": 3, "disagree": 0}, "mean_difference": 3.57, "mean_absolute_difference_as_percent_of_the_mean_size": 1.3, "mean_absolute_difference_in_changes_between_members_as_percent_of_their_mean_size": 38.4}, "one-shot HSE06 against r²SCAN+rVV10": {"on_each_member's_sign": {"agree": 3, "disagree": 0}, "on_each_pair's_order": {"agree": 3, "disagree": 0}, "mean_difference": -71.0, "mean_absolute_difference_as_percent_of_the_mean_size": 13.9, "mean_absolute_difference_in_changes_between_members_as_percent_of_their_mean_size": 48.8}}}, {"quantity": "the film's gap, in eV", "methods_and_checks": ["Single points, in VASP unless another code is named, on r²SCAN+rVV10 structures that the learned potential PET-MAD searched, at 0 K with static nuclei. One-shot HSE06 is HSE06's energy and levels on r²SCAN+rVV10's orbitals, without self-consistency. The crystals' ionisation energies in HSE06, one-shot or self-consistent, against 9 from photoemission on oxides and GaN: 7% off on average (our mark is 10%), and 3 are too large in size; the changes between them are 71% off (mark 50%), and 24 of 27 go the right way. This missed our marks. A search with twice the effort, from another seed, found a lower form, by over 0.02 J/m², in 0 of 40 bare films that keep their phase. The largest gain was 0.00 J/m², or 0% of their mean surface energy. The records give the forms so found, but a film with no such start may have missed as much. One-shot gaps are wider than self-consistent ones by 10% in TiO2, 32% in CeO2, and within 5% of them in our other compounds that had both."], "members": [{"member": "HfO2", "note": "A film that we count as having left this phase is 0.05 J/m² lower in r²SCAN+rVV10.", "r²SCAN+rVV10": 4.3, "one-shot HSE06": 5.53}, {"member": "ZrO2", "note": "A film that we count as having left this phase is 0.05 J/m² lower in r²SCAN+rVV10.", "r²SCAN+rVV10": 3.97, "one-shot HSE06": 5.17}, {"member": "Hf0.5Zr0.5O2", "note": "A film that we count as having left this phase is 0.05 J/m² lower in r²SCAN+rVV10.", "r²SCAN+rVV10": 4.06, "one-shot HSE06": 5.27}], "agreement": {"margin": 0.05, "one-shot HSE06 against r²SCAN+rVV10": {"on_each_member's_sign": {"agree": 3, "disagree": 0}, "on_each_pair's_order": {"agree": 3, "disagree": 0}, "mean_difference": 1.21, "mean_absolute_difference_as_percent_of_the_mean_size": 29.5, "mean_absolute_difference_in_changes_between_members_as_percent_of_their_mean_size": 9.1}}}, {"quantity": "the crystal's ionisation energy through the film's faces, as their mean, in eV", "methods_and_checks": ["Single points, in VASP unless another code is named, on r²SCAN+rVV10 structures that the learned potential PET-MAD searched, at 0 K with static nuclei. One-shot HSE06 is HSE06's energy and levels on r²SCAN+rVV10's orbitals, without self-consistency. The crystals' ionisation energies in HSE06, one-shot or self-consistent, against 9 from photoemission on oxides and GaN: 7% off on average (our mark is 10%), and 3 are too large in size; the changes between them are 71% off (mark 50%), and 24 of 27 go the right way. This missed our marks. A search with twice the effort, from another seed, found a lower form, by over 0.02 J/m², in 0 of 40 bare films that keep their phase. The largest gain was 0.00 J/m², or 0% of their mean surface energy. The records give the forms so found, but a film with no such start may have missed as much. One-shot gaps are wider than self-consistent ones by 10% in TiO2, 32% in CeO2, and within 5% of them in our other compounds that had both."], "members": [{"member": "HfO2", "note": "A film that we count as having left this phase is 0.05 J/m² lower in r²SCAN+rVV10.", "r²SCAN+rVV10": 7.45, "one-shot HSE06": 8.21}, {"member": "ZrO2", "note": "A film that we count as having left this phase is 0.05 J/m² lower in r²SCAN+rVV10.", "r²SCAN+rVV10": 7.27, "one-shot HSE06": 8.02}, {"member": "Hf0.5Zr0.5O2", "note": "A film that we count as having left this phase is 0.05 J/m² lower in r²SCAN+rVV10.", "r²SCAN+rVV10": 7.34, "one-shot HSE06": 8.09}], "agreement": {"margin": 0.05, "one-shot HSE06 against r²SCAN+rVV10": {"on_each_member's_sign": {"agree": 3, "disagree": 0}, "on_each_pair's_order": {"agree": 3, "disagree": 0}, "mean_difference": 0.753, "mean_absolute_difference_as_percent_of_the_mean_size": 10.2, "mean_absolute_difference_in_changes_between_members_as_percent_of_their_mean_size": 5.6}}}, {"quantity": "the mean surface stress, in N/m", "methods_and_checks": ["Single points, in VASP unless another code is named, on r²SCAN+rVV10 structures that the learned potential PET-MAD searched, at 0 K with static nuclei. One-shot HSE06 is HSE06's energy and levels on r²SCAN+rVV10's orbitals, without self-consistency. It hasn't been checked against measurements. A search with twice the effort, from another seed, found a lower form, by over 0.02 J/m², in 0 of 40 bare films that keep their phase. The largest gain was 0.00 J/m², or 0% of their mean surface energy. The records give the forms so found, but a film with no such start may have missed as much."], "members": [{"member": "HfO2", "note": "A film that we count as having left this phase is 0.05 J/m² lower in r²SCAN+rVV10.", "r²SCAN+rVV10": 3.61}, {"member": "ZrO2", "note": "A film that we count as having left this phase is 0.05 J/m² lower in r²SCAN+rVV10.", "r²SCAN+rVV10": 3.27}, {"member": "Hf0.5Zr0.5O2", "note": "A film that we count as having left this phase is 0.05 J/m² lower in r²SCAN+rVV10.", "r²SCAN+rVV10": 3.42}]}]}